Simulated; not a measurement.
{"formula": "SrAsSe3", "space_group": "P2_1/c", "property": "effective masses", "method": {"name": "r²SCAN+rVV10 without spin–orbit coupling or phonons, as the bare bands' conductivity masses, averaged over each edge's carriers at 300 K", "program": "The DFT code and BoltzTraP2 26.3.1", "known_error": "In our tests against HSE06 with spin–orbit coupling, r²SCAN's mean masses were 8% off for the electrons of 12 semiconductors and 13% off for the holes of nine, which were mostly too light."}, "notes": ["A carrier's mass is the harmonic mean over directions.", "The distance to the next band is the least at one k-point, among the states within 0.1 eV of the edge.", "Coordinates of k are in the reciprocal axes of the conventional cell.", "The remaining notes are on the crystal's structure and ground state.", "The gap in r²SCAN+rVV10 is typically 20 to 30% too narrow, by our tests."], "caution": "The crystal's structure or ground state is in some doubt; see the notes after the results.", "structure": {"cell": {"a": 7.15, "b": 7.925, "c": 11.93, "beta": 124.54}, "sites": [["Sr", "4e", 0.2142, 0.1125, 0.2521], ["As", "4e", 0.1375, 0.6118, 0.07], ["Se", "4e", 0.1046, 0.1867, 0.9411], ["Se", "4e", 0.2872, 0.7081, 0.9533], ["Se", "4e", 0.3939, 0.0107, 0.7782]], "relaxed_in": "r²SCAN+rVV10", "starting_structure": "a calculated one from the Alexandria database"}, "values": {"electron_mass_mₑ": 1.8, "electron_masses_by_direction_mₑ": {"at 24° from the normal to the bc plane": 0.75, "along b": 4.4, "at 4° from [10−1]": 9.1}, "electron_density_of_states_mass_mₑ": 3.4, "effective_density_of_conduction_states_at_300_K_per_cm3": 1.6e+20, "conduction_bottom_at": "zone-boundary point k = (0.5, 0, 0)", "distance_to_the_next_conduction_band_eV": 0.0, "hole_mass_mₑ": 1.7, "hole_masses_by_direction_mₑ": {"at 18° from [101]": 0.94, "at 15° from [10−1]": 2.4, "along b": 3.9}, "hole_density_of_states_mass_mₑ": 3.5, "effective_density_of_valence_states_at_300_K_per_cm3": 1.7e+20, "valence_top_at": "near k = (0.35, 0.03, −0.26)", "distance_to_the_next_valence_band_eV": 0.0}, "ground_state": {"method": "r²SCAN+rVV10", "program": "dft", "energy_above_hull_meV_per_atom": 13, "magnetic_order": "none"}, "notes_on_the_results": {"notes": ["The remaining notes are on the crystal's structure and ground state.", "The crystal lies 13 meV per atom above another structure of this formula, one built by analogy with a form of SrSbSe₃, in space group P2_12_12_1."]}, "run_times": {"this_property": ["r²SCAN+rVV10 single point with band energies, 6 runs (20 atoms, 24 k-points): from 16 s (bands at 33 k-points) to 61 s (bands at 320 k-points) on 16 vCPUs (AMD EPYC), summing to 4.1 min.", "r²SCAN+rVV10 single point with band energies (20 atoms, 24 k-points, bands at 1 k-point): 25 s on 4 vCPUs (AMD EPYC).", "BoltzTraP2, band interpolation and Boltzmann transport (20 atoms, 8 bands, 592 irreducible k-points): 14 s on 4 vCPUs (AMD EPYC).", "Together these used 68 vCPU-minutes."]}}